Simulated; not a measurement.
{"formula": "VIrSi", "space_group": "F-43m", "property": "effective masses", "method": {"name": "r²SCAN without spin–orbit coupling or phonons, as the bare bands' conductivity masses, averaged over each edge's carriers at 300 K", "program": "The DFT code and BoltzTraP2 26.3.1"}, "notes": ["The distance to the next band is the least at one k-point, among the states within 0.1 eV of the edge.", "Spin–orbit coupling on its heavy atoms can change the masses markedly.", "Spin–orbit coupling splits a degenerate valence top, and in our tests on nine cubic crystals made the holes' density-of-states mass 1.8 times lighter.", "The remaining notes are on the crystal's structure and ground state.", "In an intermetallic compound, boride, carbide or silicide of a transition metal, the gap in r²SCAN can be too wide as well as too narrow."], "caution": "Some of these results are doubtful; see the notes after them.", "values": {"electron_mass_mₑ": 0.42, "electron_density_of_states_mass_mₑ": 0.87, "effective_density_of_conduction_states_at_300_K_per_cm3": 2e+19, "conduction_bottom_at": "X", "distance_to_the_next_conduction_band_eV": 1.3, "hole_mass_mₑ": 0.89, "hole_density_of_states_mass_mₑ": 4.3, "effective_density_of_valence_states_at_300_K_per_cm3": 2.3e+20, "valence_top_at": "L", "distance_to_the_next_valence_band_eV": 0.0}, "structure": {"cell": {"a": 5.712}, "sites": [["V", "4a", 0, 0, 0], ["Ir", "4c", 0.25, 0.25, 0.25], ["Si", "4b", 0.5, 0.5, 0.5]], "relaxed_in": "r²SCAN", "starting_structure": "a calculated one from the Alexandria database"}, "ground_state": {"method": "r²SCAN", "program": "dft", "energy_above_hull_meV_per_atom": 62, "magnetic_order": "none"}, "notes_on_the_results": {"notes": ["Two bands meet at the valence top, to within 5 meV.", "The gap of these bands, 0.46 eV, is well under HSE06's with spin–orbit coupling, 1.08, so their edges may be other states than the real ones, or have other shapes.", "The remaining notes are on the crystal's structure and ground state.", "The crystal lies 62 meV per atom above another structure of this formula, one built by analogy with a form of MnIrSi, in space group Pnma."], "on_the_method": {"known_error": "These bands' gap is far from HSE06's, which our tests don't cover, and a light band's mass can then be off by a factor of two or more."}}, "run_times": {"this_property": ["r²SCAN single point with band energies, 6 runs (3 atoms, 8×8×8 k-mesh): from 5 s (bands at 47 k-points) to 12 s (bands at 320 k-points) on 4 vCPUs (Intel Xeon), summing to 52 s.", "BoltzTraP2, band interpolation and Boltzmann transport (3 atoms, 4 bands, 532 irreducible k-points): 66 s on 4 vCPUs (AMD EPYC).", "Together these used 7.9 vCPU-minutes."]}}